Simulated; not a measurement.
{"formula": "ScMgZrAl", "space_group": "F-43m", "property": "orbital make-up of the electronic states", "method": {"name": "r²SCAN, with Löwdin's projections of the states", "program": "our DFT code", "known_error": "In our tests on 61 crystals, our DFT code and VASP agreed within 0.05 eV on a centre and 1 point on a share nine times in ten, but another choice of orbitals often changes a share by 10 to 60% of itself, and typically moves a centre by 0.1 eV, or by 0.3 for an early metal's d and 0.7 for a metal's p."}, "notes": ["Our DFT code projects the states on free atoms' orbitals, made orthogonal by Löwdin's method, and our own script averages over energy, so counts and shares are approximate.", "A shell's centre is the mean energy of the middle 80% of its filled states, over all its element's atoms, and its marks are the means around their 10% and 90% points. Its count includes its share of the bonds, so a formally empty shell has one too.", "Energies are from the Fermi level, and states are counted down to −17 eV. A shell may have gaps between its marks, so its centre is a mean and needn't be a level. Weight in a distant band can pull a mark far out, and the centre too.", "Densities of states are of both spins, and are converged to about 5%, except beside narrow peaks and in dips. Those at the Fermi level are averaged over about 0.1 eV, so beside a steep edge they take in its tail.", "The rest of the states lies in shells that aren't named, such as most elements' outer s, or in no orbital, as between the atoms. Most metals' empty p shells aren't projected on, so their neighbours' counts and shares take in part of that weight.", "The d shell of Sc is wide enough to take in part of the neighbours' states, so its weight in the filled states and at the Fermi level can be too high."], "values": {"filled_shells": {"Sc 3d": {"electrons_per_atom": 2.0, "centre_eV": -1.38, "lower_mark_eV": -3.8, "upper_mark_eV": -0.2}, "Zr 4d": {"electrons_per_atom": 3.4, "centre_eV": -1.58, "lower_mark_eV": -3.8, "upper_mark_eV": -0.3}, "Al 3p": {"electrons_per_atom": 2.8, "centre_eV": -2.27, "lower_mark_eV": -4.1, "upper_mark_eV": -1.0}}, "states_at_the_fermi_level_per_eV_per_atom": 0.58, "mean_states_per_eV_per_atom_in_ranges_from_the_fermi_level": {"−1.5 to 0 eV": 0.67, "−0.3 to 0 eV": 0.66, "0 to 0.3 eV": 0.38, "0 to 1.5 eV": 0.86}, "shares_at_the_fermi_level_percent": {"Zr 4d": 51, "Sc 3d": 33, "Al 3p": 6, "the rest": 10}, "states_at_the_fermi_level_per_eV_per_atom_of_its_element": {"Sc 3d": 0.77, "Zr 4d": 1.18, "Al 3p": 0.13}}, "structure": {"cell": {"a": 6.881}, "sites": [["Sc", "4a", 0, 0, 0], ["Mg", "4c", 0.25, 0.25, 0.25], ["Zr", "4b", 0.5, 0.5, 0.5], ["Al", "4d", 0.75, 0.75, 0.75]], "relaxed_in": "r²SCAN", "starting_structure": "a calculated one from the Alexandria database"}, "ground_state": {"method": "r²SCAN", "program": "our DFT code", "energy_above_hull_meV_per_atom": 71, "magnetic_order": "none"}, "notes_on_the_results": {"notes": ["Within 1.5 eV of the Fermi level the density of states, per eV and atom and averaged over about 0.1 eV, is highest (1.31) at +1.30 eV. Within 1.5 eV of the Fermi level it is lowest (0.33) at +0.20 eV."]}, "run_times": {"this_property": ["Our DFT code, r²SCAN single point with density of states (4 atoms, 9×9×9 k-mesh, 17×17×17 k-mesh for the density of states): 15 s on 4 vCPUs (AMD EPYC)."]}}